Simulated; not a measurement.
{"step": "SiH2I2* → SiH2I* + I*", "covered_by": "PF3*, 7 in the cell, or 4.4 a nm²", "face": "MnP-type RhSi(011)", "about": "Part of a network of reactions for the thermal atomic layer deposition of RhSi on itself. The slab was cut from the crystal at rev-vdW-DF2's lattice (a = 5.570, b = 3.107, c = 6.393 Å), and is 7.0 Å thick, with its lowest 50% of atoms held and Si outermost. In rev-vdW-DF2 it had the lowest surface energy of 38 endings of 9 low-index faces that aren't polar, each in its smallest cell, at chemical potentials midway between those of the film's equilibria with its two neighbouring solids. In rev-vdW-DF2's tests of this slab with Cl, CO and an adatom, a finer k-mesh than the energies' moved an energy of adsorption by up to 0.02 eV (1.2%), and more held layers by 0.05 eV (3.8%), where the percentages are of those energies' mean size. The film is taken to be this form of the crystal, though it may grow in another, or be amorphous.", "method": "Plane-wave PAW DFT in our DFT code. rev-vdW-DF2 made the structures and vibrations, from starts that learned potentials proposed, and r²SCAN+rVV10, optB88-vdW and RPBE are single points on those structures. optB88-vdW is close kin to rev-vdW-DF2, so their agreement shows little. RPBE has no dispersion, so it binds large fragments too weakly, to the slab and to each other. A star marks what is adsorbed. Energies are electronic, with no zero-point energy unless they say so. PET-MAD ran with D3 dispersion. The slab is Rh48Si48, with its lowest 48 atoms held, in a cell of 1.58 nm² by 25 Å, with a dipole correction. Its k-mesh is 2×2 shifted for structures and 2×2 shifted for energies, which are extrapolated from a Gaussian smearing of 0.2 eV. Each energy had a search for lower electronic states. rev-vdW-DF2's also tested for a magnet, and the other methods have spin only where it found one. In a bond or a structure the slab's atoms are marked (s) and the layer's (l), and z is from the slab's highest atom under the layer alone. Atoms count as bonded within 1.22 times the sum of their covalent radii plus 0.1 Å, and hollows of different stacking aren't told apart. Wavenumbers are with the slab held still, so by the reduced mass the stretch of a bond to one of its atoms is too low, by up to about half where that atom is much the lighter. The layer is held still too, so the stretch of a heavy atom's bond to one of its light atoms can be several times too low. The layer's copies are spectators, and whatever the equation names is added to them. Every structure has that same count, which stay whole on the slab but are arranged anew, and its energy is taken against the layer alone, as its own search arranged it, which needn't be the lowest way. What is added can squeeze the spectators into the rest of a small cell, which can cost more than on a wide face at this coverage. Only a metal atom that is added, bare or in a complex, may bond to spectators, and not if one of its ligands is their like. Any other bond to one counts as another species, and so as another step. Whether such a layer would form, or last at a process's temperature, isn't tested here. Each reactant and product is at its lowest found, in a cell of its own with the whole layer. But SiH2I2* was sought by landing the free molecule, so a lower form may lie behind a barrier. A path may pass through such a form, and the values still count from the given one.", "the_layer_alone_in_rev-vdW-DF2": {"copies_by_their_bonds": {"P to 1 Rh": 7}}, "search": "The learned potential PET-MAD began 18 scans and 40 guesses with the bonds half made, tried tops in 128 further arrangements of the spectators, and refined the lowest. DFT tried 2 of its lowest paths, and a lower one may exist. Moves between sites, of the spectators too, are taken to be faster than the step.", "known_errors": ["Against 15 barriers of small molecules on Ru, Rh, Ir and NiAl, derived from measurements (three are those of functionals that match molecular beams, one of them RPBE), the mean absolute error was 0.41 eV (46% of the mean size) in rev-vdW-DF2, 0.50 (55%) in r²SCAN+rVV10, 0.35 (39%) in optB88-vdW and 0.16 (18%) in RPBE. On average rev-vdW-DF2 put the 7 from the gas 0.56 eV (77%) too low, the 5 splittings on the surface 0.29 eV (31%) too low and the 3 recombinations 0.28 eV (22%) too high. In rev-vdW-DF2, 29 differences between them of over 0.2 eV (0.87 on average) were 58% off, and 86% had the right sign. So rev-vdW-DF2 missed our pass mark (0.2 eV and 25%, with differences under 50% off and 85% right in sign). RPBE met it. Trends between faces are barely tested. No measured case had a halogen, a precursor or a large ligand, or was on Mo or a silicide.", "That check is of clean faces. Among spectators only two values were checked, water's binding among O on Ru and CO's barrier to burning among O on Rh (with 0.44 of a layer, against the measured 0.5), and the mean absolute error was 0.18 eV (20% of the mean size) in rev-vdW-DF2, 0.33 (37%) in r²SCAN+rVV10, 0.18 (21%) in optB88-vdW and 0.27 (30%) in RPBE. These are too few for a pass.", "A lower arrangement may exist. A fragment that is no step's reactant has seldom had such a start.", "Of 161 random states and tops on covered faces, a search twice as long from another seed found one lower by over 0.1 eV for 29 (18%), by 1.12 eV at most, and only a higher one for 25. It found one for 1 of the 2 that had none.", "In 14 random cases with no spin in the narrower cells, VASP's r²SCAN+rVV10 gave the saddles' heights over their two ends within 0.008 eV of this program's on average (1.0% of their mean size), and 0.04 eV at worst."], "outcome": "The top is a saddle that was converged on DFT's forces, with a negative curvature along its mode. DFT relaxations from its two sides gave the structures before and after it. Those could stop at 0.05 eV/Å, so either may be a shelf and no true minimum.", "top_above_the_reactants_eV": {"covered": {"rev-vdW-DF2": 1.17, "r²SCAN+rVV10": 1.1, "optB88-vdW": 1.26, "RPBE": 2.33, "range": "1.23 eV, 84% of their mean size (0.16 eV without RPBE)"}, "clean": {"rev-vdW-DF2": 0.47, "r²SCAN+rVV10": 0.56, "optB88-vdW": 0.48, "RPBE": 0.63}}, "top_above_the_free_molecule_eV": {"covered": {"rev-vdW-DF2": 0.81, "r²SCAN+rVV10": 0.68, "optB88-vdW": 0.73, "RPBE": 2.56, "range": "1.88 eV, 157% of their mean size (0.13 eV without RPBE)", "signs": "agree"}, "clean": {"rev-vdW-DF2": -0.3, "r²SCAN+rVV10": -0.27, "optB88-vdW": -0.35, "RPBE": 0.92}}, "top_above_the_products_eV": {"covered": {"rev-vdW-DF2": 1.51, "r²SCAN+rVV10": 1.73, "optB88-vdW": 1.45, "RPBE": 1.4, "range": "0.33 eV, 22% of their mean size (0.28 eV without RPBE)"}, "clean": {"rev-vdW-DF2": 2.12, "r²SCAN+rVV10": 2.31, "optB88-vdW": 1.98, "RPBE": 2.02}}, "reaction_energy_eV": {"covered": {"rev-vdW-DF2": -0.33, "r²SCAN+rVV10": -0.62, "optB88-vdW": -0.19, "RPBE": 0.93, "range": "1.55 eV, 300% of their mean size (0.43 eV without RPBE)", "signs": "differ, but only by RPBE's"}, "clean": {"rev-vdW-DF2": -1.65, "r²SCAN+rVV10": -1.75, "optB88-vdW": -1.5, "RPBE": -1.39}}, "rise_of_the_top_from_the_clean_face_eV": {"rev-vdW-DF2": 1.11, "r²SCAN+rVV10": 0.95, "optB88-vdW": 1.07, "RPBE": 1.65, "range": "0.70 eV, 59% of their mean size (0.16 eV without RPBE)", "signs": "agree"}, "rates": {"about": "By transition-state theory, at kT/h over the highest in free energy of the top and the two sides, with no tunnelling, diffusion or count of equivalent paths. Where two fragments meet, a constant is per site, and is to be multiplied by both coverages. The adsorbate's atoms vibrate harmonically on a rigid slab, with imaginary modes and those under 50 cm⁻¹ raised to that, which understates the entropy of what is loosely bound. They leave out the layer's own vibrations and the entropy of its arrangements.", "°C": [200, 300, 400], "forward": {"rev-vdW-DF2_zero_point_change_to_the_top_eV": -0.02, "rev-vdW-DF2_prefactor_over_the_top_at_300_°C_per_s": "6.7e+11", "log10_rate_constant_per_s": {"rev-vdW-DF2": [-0.4, 1.7, 3.2], "r²SCAN+rVV10": [0.3, 2.3, 3.8], "optB88-vdW": [-1.4, 0.9, 2.6], "RPBE": [-12.8, -8.4, -5.4], "range": [13.1, 10.7, 9.2], "range_without_RPBE": [1.7, 1.4, 1.2]}}, "backward": {"rev-vdW-DF2_zero_point_change_to_the_top_eV": 0.0, "rev-vdW-DF2_prefactor_over_the_top_at_300_°C_per_s": "3.9e+12", "log10_rate_constant_per_s": {"rev-vdW-DF2": [-3.5, -0.7, 1.3], "r²SCAN+rVV10": [-5.9, -2.6, -0.3], "optB88-vdW": [-3.0, -0.2, 1.7], "RPBE": [-2.4, 0.3, 2.2], "range": [3.5, 2.9, 2.5], "range_without_RPBE": [2.9, 2.4, 2.0]}}, "from_the_gas": {"about": "Of an ideal gas that is trapped at every collision, and then either leaves or takes this step, on 15 sites a nm². It assumes a free way to where the path begins, which may be a ready hole in the layer, so the real chance may be orders of magnitude lower.", "collisions_per_site_and_s_at_10_Pa": [4800.0, 4400.0, 4000.0], "log10_chance_per_collision_if_the_way_in_is_free": {"rev-vdW-DF2": [-14.2, -12.5, -11.2], "r²SCAN+rVV10": [-12.8, -11.3, -10.3], "optB88-vdW": [-13.3, -11.7, -10.6], "RPBE": [-32.8, -27.9, -24.4], "range": [20.0, 16.6, 14.1], "range_without_RPBE": [1.4, 1.2, 0.9]}}}, "in_rev-vdW-DF2": {"apart": {"SiH2I2*": "it lies clear of the slab", "I*": "I to 1 Rh and 1 Si", "SiH2I*": "Si to 1 Rh and 2 Si; H to 1 Si"}, "along_the_path": {"before": {"eV_against_the_top_on_the_structures_mesh": -1.15, "parting_Si2–I5_Å": 2.45, "bonded": "it lies clear of the slab"}, "top": {"eV_against_the_top_on_the_structures_mesh": 0.0, "parting_Si2–I5_Å": 2.65, "bonded": "Si to 1 Si; I to 1 Rh"}, "after": {"eV_against_the_top_on_the_structures_mesh": -0.73, "parting_Si2–I5_Å": 3.77, "bonded": "Si to 1 Si; I to 2 Rh and 1 Si"}}, "at_the_top": {"bonds_to_the_slab_Å": {"Si2–Si(s)": [2.77], "I5–Rh(s)": [2.68]}, "own_bonds_Å": {"I1–Si2": 2.55, "Si2–H3": 1.48, "Si2–H4": 1.48, "Si2–I5": 2.65}, "bader_charge_e": 0.12, "bader_charges_e": {"I1": -0.46, "Si2": 1.89, "H3": -0.58, "H4": -0.6, "I5": -0.14}, "work_function_eV": {"the_layer_alone": 5.37, "with_it": 5.55}, "wavenumbers_cm-1": "86i 17 29 63 85 127 153 159 229 445 626 717 813 2163 2226", "to_the_nearest_spectators_Å": ["H3–F(l) 2.56", "Si2–F(l) 2.93", "I5–F(l) 3.14"], "structure_Å": "I1 0.00 0.00 5.29; Si2 -1.23 -0.04 3.05; H3 -2.13 1.10 3.34; H4 -1.73 -1.43 3.04; I5 1.14 -0.14 1.84; Si(s) -1.93 0.16 0.38; Rh(s) 0.27 0.33 -0.65; F(l) -3.11 3.41 2.82; F(l) -4.05 -0.81 3.14; F(l) 0.97 -3.08 2.97"}}, "notes": ["SiH2I2* is bound differently on the clean face (I to 1 Rh), so the two faces' values are of unlike states.", "In RPBE the reactant lies above the free molecule at this structure, so barriers and rates from that state mean little there."], "doubts": ["Some of these results are doubtful; see the notes after them."], "notes_on_the_results": {"doubts": ["In rev-vdW-DF2 1 of 5 starts of SiH2I2* on the clean face didn't stay as they were. The lowest of those became SiHI2* + H*, 0.65 eV below the given state, which may be short-lived.", "On PET-MAD 15 of 112 starts of SiH2I2* on the clean face broke up, so it may split as it lands. Its state is only the lowest that stayed whole."]}, "run_times": ["a search for a fragment's layers with the learned potential PET-MAD (144 atoms): 4,945 s on 16 vCPUs (AMD EPYC).", "anneals by molecular dynamics, and relaxations with a learned potential, and not DFT (124 atoms): 67 s on one shared H100.", "relaxations with a learned potential, and not DFT (124 atoms): 1 s on one shared H100.", "rev-vdW-DF2 relaxation of a slab in our DFT code, 5 runs (124 atoms): 134 to 338 s each on 16 vCPUs (AMD EPYC, Intel Xeon).", "rev-vdW-DF2 single point on a slab in our DFT code, with a search for lower electronic states, 3 runs (124 to 129 atoms): 97 to 423 s each on 16 vCPUs (AMD EPYC, Intel Xeon).", "a search for a fragment's poses with the learned potential PET-MAD (101 atoms): 701 s on 16 vCPUs (AMD EPYC).", "a search for a step's saddles with the learned potential PET-MAD, 2 runs (101 to 129 atoms): 1,775 to 6,033 s each on 16 vCPUs (AMD EPYC, Intel Xeon).", "a search for a fragment's poses among spectators with the learned potential PET-MAD (129 atoms): 437 s on 16 vCPUs (AMD EPYC).", "rev-vdW-DF2 search for a saddle and its ends in our DFT code, with the learned potential PET-MAD choosing the steps (129 atoms): 2,125 s on 16 vCPUs (Intel Xeon).", "r²SCAN+rVV10 single point on a slab in our DFT code, with a search for lower electronic states, 2 runs (124 to 129 atoms): 180 to 309 s each on 16 vCPUs (AMD EPYC, Intel Xeon).", "optB88-vdW single point on a slab in our DFT code, with a search for lower electronic states, 2 runs (124 to 129 atoms): 53 to 60 s each on 16 vCPUs (AMD EPYC).", "RPBE single point on a slab in our DFT code, with a search for lower electronic states, 2 runs (124 to 129 atoms): 39 s each on 16 vCPUs (AMD EPYC).", "rev-vdW-DF2 force constants of an adsorbate by finite differences in our DFT code (129 atoms): 1,913 s on 16 vCPUs (Intel Xeon)."]}